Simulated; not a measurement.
{"formula": "Ag2InSn2", "space_group": "P-1", "property": "electric field gradients and quadrupole couplings", "method": {"name": "r²SCAN", "program": "dft", "known_error": "In our tests on 74 crystals, 83 quadrupole couplings of various elements lay typically 10% from the measured ones, and within 25% four times in five, though small ones can be far off."}, "notes": ["The gradients are for atoms at rest. Vzz is the tensor's principal value of largest size. A coupling is the size of eQVzz/h, for the isotope's tabulated quadrupole moment Q (Stone, IAEA, INDC(NDS)-0833, 2021). A site's number counts its element's sites in the structure's order.", "Spin–orbit coupling is left out, which can move the gradients at and beside In and Sn. In our tests it moved some heavy elements' by next to nothing, and Bi's in Bi₂Se₃ by over half.", "The remaining notes are on the crystal's structure and ground state.", "r²SCAN puts grey tin, the reference for Sn, about 0.1 eV per atom too far below white tin, the metal (against the real difference in Mehl et al., arXiv:2010.07168). So a metal's formation energy can be about 0.1 eV too high for each Sn atom, as our fit to measured intermetallics also finds, with a wide scatter. That changes its energy above the hull only where elemental Sn is a competing phase."], "caution": "Some of these results are doubtful; see the notes after them.", "values": {"sites": {"Ag1": {"Vzz_1e21_V_per_m2": 3.97, "asymmetry": 0.66}, "Ag2": {"Vzz_1e21_V_per_m2": 3.57, "asymmetry": 0.21}, "In": {"Vzz_1e21_V_per_m2": -13.0, "asymmetry": 0.33, "Vzz_axis": "at 22° to its shortest bond (to Ag)", "isotope": "115In", "quadrupole_coupling_size_MHz": 243, "highest_NQR_line_MHz": 40.1}, "Sn1": {"Vzz_1e21_V_per_m2": 2.18, "asymmetry": 0.9}, "Sn2": {"Vzz_1e21_V_per_m2": -5.56, "asymmetry": 0.78}}}, "structure": {"cell": {"a": 4.966, "b": 7.447, "c": 7.718, "alpha": 66.83, "beta": 67.31, "gamma": 70.2}, "sites": [["Ag", "2i", 0.2458, 0.4176, 0.0756], ["Ag", "2i", 0.25, 0.0063, 0.3136], ["In", "2i", 0.3413, 0.7906, 0.6892], ["Sn", "2i", 0.171, 0.1687, 0.8986], ["Sn", "2i", 0.2474, 0.605, 0.3541]], "relaxed_in": "r²SCAN", "starting_structure": "a calculated one from the Alexandria database"}, "ground_state": {"method": "r²SCAN", "program": "dft", "energy_above_hull_meV_per_atom": 127, "magnetic_order": "none"}, "notes_on_the_results": {"notes": ["By Löwdin's projections, In's p orbital along the axis of Vzz holds 0.86 electrons, and the two across it 0.63 each on average. These counts move charge from anions to cations, so they compare only between sites with like neighbours, and to about 0.03 electron. In our tests such counts followed large changes of a gradient, but not always those of about 10%.", "At Ag1, Ag2, Sn1 and Sn2, a coarser mesh of k-points may change the gradient by up to a quarter, or by 0.04 × 10²¹ V/m² where it is small.", "Where the asymmetry is near 1, Vzz's sign and axis say little."]}, "run_times": {"this_property": ["r²SCAN single point with electric field gradients, 2 runs (10 atoms): 48 s (792 k-points) and 85 s (1,870 k-points) on 16 vCPUs (Intel Xeon).", "r²SCAN single point (10 atoms, 420 k-points): 47 s on 16 vCPUs (Intel Xeon).", "Together these used 48 vCPU-minutes."]}}